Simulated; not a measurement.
{"formula": "MnGa2F6", "space_group": "C2/c", "property": "magnetic ground state among collinear orders", "method": {"name": "r²SCAN+U (U = 1.7 eV on Mn)", "program": "dft", "known_error": "On oxides and halides with a U in our tests, it told rightly whether a magnet has a net moment or is an antiferromagnet in 158 of 184, missed measured ordered moments by 0.3 μB on average, and gave an order to 10 of 11 that really have none. Its competing phases and elements may have used one too. Put on one zero, their energies agreed within 0.13 meV per atom in nine of ten, but about one magnetic run in fifty ended in another state."}, "notes": ["The moments are spins alone, and a site's is that within a sphere whose radius is about 0.4 of its atom's shortest bond.", "In our tests on five chlorides and bromides, the gap in r²SCAN with a U was up to 1.5 eV too narrow. We have tested no fluoride, whose gap may be several eV too narrow."], "caution": "Some of these results are doubtful; see the notes after them.", "structure": {"cell": {"a": 10.929, "b": 7.982, "c": 6.862, "beta": 116.13}, "sites": [["Mn", "4e", 0, 0.2355, 0.25], ["Ga", "8f", 0.2125, 0.1708, 0.8358], ["F", "8f", 0.0713, 0.2527, 0.5903], ["F", "8f", 0.1428, 0.0415, 0.3032], ["F", "8f", 0.1608, 0.3851, 0.2614]], "relaxed_in": "r²SCAN+U (U = 1.7 eV on Mn)", "starting_structure": "a calculated one from the Alexandria database"}, "values": {"magnetic_order": "antiferromagnetic", "kind_of_order_is_decided_in_this_method": true, "net_moment_μB_per_formula_unit": 0.0, "site_moments_μB": {"Mn": [4.26, -4.26]}, "list_of_orders": [{"order": "the ground state's order (spins opposed in all of the Mn–Mn pairs at 5.02 Å and none at 5.09 Å)", "energy_meV_per_magnetic_atom": -1.1}, {"order": "spins opposed in half of the Mn–Mn pairs at 5.02 Å and half at 5.09 Å", "energy_meV_per_magnetic_atom": -1.0}, {"order": "spins opposed in none of the Mn–Mn pairs at 5.02 Å and all at 5.09 Å", "energy_meV_per_magnetic_atom": -0.9}, {"order": "spins opposed in none of the Mn–Mn pairs at 5.02 Å and half at 5.09 Å", "energy_meV_per_magnetic_atom": -0.7}, {"order": "parallel spins", "energy_meV_per_magnetic_atom": 0}]}, "ground_state": {"method": "r²SCAN+U", "program": "dft", "energy_above_hull_meV_per_atom": 30}, "notes_on_the_results": {"notes": ["By their coarse meshes of k-points, the list's energies can be several meV off.", "In a separate calculation of its elastic constants at 0 K, a strain lowered the structure's energy, so it came out mechanically unstable. These values are for it undistorted.", "Spins are opposed in all of the Mn–Mn pairs at 5.02 Å and in none at 5.09 Å. The spins form alternating (100) layers, 4.9 Å apart.", "This is the lowest state found from ten collinear starts. The list's distances and energies, per Mn, are from rougher runs with fewer k-points, on the structure relaxed from parallel spins. With the full k-points, and relaxed only where that promised a gain, this state lies 1.1 meV per Mn below parallel spins. Relaxing this order promised next to no gain, so its structure is the one to which the parallel start relaxed. The list leaves out further states, from −0.6 up."]}}